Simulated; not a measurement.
{"molecule": "GeCp(OH)", "what": "The cross section and rate for the ionisation of (cyclopentadienyl)(hydroxo)germanium by electrons, with its polarisability, in the gas", "formula": "C5H6GeO", "ligands": {"Cp": "cyclopentadienyl", "OH": "hydroxo"}, "about": "Each species is calculated as one molecule in vacuum, in its lowest form found. Molecules are chosen to fill series, and some have never been made.", "series": ["The ions of MCp(OH), in the gas", "The ions of Ge(OH)X, in the gas", "The ions of GeCp₂₋ₙ(OH)ₙ, in the gas"], "method": {"structure": "The lowest form found of the neutral, a singlet, from starts that the learned potential OrbMol-v2 proposed. It was relaxed in ωB97X-D3(BJ), in PySCF.", "cross_section": "The binary-encounter-Bethe (BEB) model of Kim and Rudd (Phys. Rev. A 50, 3954), a formula with no fitted constant, on the binding and kinetic energies of Hartree–Fock orbitals from PySCF 2.15.1. Those are in def2-TZVP. The level with the largest share (98%) of the orbital that ωB97X-D3(BJ)'s ion lacks is moved to ωB97M-V's vertical ionisation energy, as is any that lies above that, and the others keep Hartree–Fock's energies, which are often too deep. The rates depend strongly on those levels, so they're rougher than the peak. It's the total over all the ions that a collision gives, but leaves out excitation followed by autoionisation. Orbitals of like energies are listed together. Atoms beyond Ne have that basis uncontracted, and SBKJC core potentials, after Huo and Kim (Chem. Phys. Lett. 319, 576). Ionisation from those cores is left out.", "on_G₀W₀'s_levels": "The same sum, on ωB97X-D3(BJ)'s orbitals in that basis, with their binding energies from PySCF's G₀W₀ (density-fitted, by analytic continuation), and with no level moved. Each estimates a band of the photoelectron spectrum, without spin–orbit coupling, though beyond about 20 eV a real band often breaks up into satellites. Levels that DFT puts deeper than 40 eV only keep DFT's energies, and are marked so. A level's make-up is Löwdin's, in the free atoms' orbitals.", "dipole_and_polarisability": "ωB97M-V without its VV10 term, in PySCF, with all electrons in x2c-TZVPPall and diffuse functions. The polarisability is the electronic part alone, from the dipole in small static fields."}, "checks_against_measurements": ["On 13 measured peak cross sections of main-group molecules (etchants, CO2 and halides of Si, Ga, Ge and Sn), BEB on Hartree–Fock's levels is off by a mean of 1.54 Å² (20.6%), and it misses the limits that were set beforehand (20% in values, 50% in their differences, and 85% of those with the right sign). Its mean signed error is -9.8%, and its largest is 3.71 Å². Its differences between related molecules are 38% off, and 10 of the 11 that are clearly not zero have the right sign. On those 13, BEB on G₀W₀'s levels is off by 22.7%, and misses the limits too. On 7 more (alcohols, oxides of nitrogen and C2H2), which are too few to judge, the two are off by 12.5% and 20.6%, or 16.1% and 19.5% with a rough value for SiMe4.", "The rates, and the cross sections away from the peak, aren't checked.", "On 240 measured photoelectron bands up to 20 eV, of 50 small closed-shell molecules with no metal (matched in order), G₀W₀ is off by a mean of 0.24 eV (1.6%) and at most 1.0 eV, which passes the limit of 3% that was set beforehand. On 58 measured first bands of closed shells, many with heavy atoms, G₀W₀ is off by a mean of 0.15 eV (1.3%) and at most 0.5 eV, which passes the limit of 3% that was set beforehand. Radicals' aren't checked.", "On 16 measured polarisabilities (of hydrides, halides, three metallocenes and OsO4), ωB97M-V is off by a mean of 0.31 Å³ (3.6%), which passes the limit of 6% that was set beforehand, as do its trends. It had no case like this one, so this counts as unchecked."], "vertical_ionisation_energy_eV": {"ωB97M-V": 8.76, "PBE0-D3(BJ)": 8.67, "r²SCAN-D4": 8.6, "B2GP-PLYP-D3(BJ)": 8.81, "CCSD(T)": 8.84}, "Hartree–Fock_orbitals_[binding_eV,kinetic_eV,electrons]": [[8.9, 26.6, 4, "moved to the ionisation energy"], [9.8, 29.2, 2], [13.2, 54.5, 2], [14.5, 38.0, 6], [15.0, 36.2, 4], [16.2, 38.4, 2], [18.9, 32.2, 2], [19.3, 27.0, 2], [20.3, 35.6, 4], [26.3, 40.9, 4], [32.0, 37.4, 2], [35.2, 70.7, 2], [305.8, 435.9, 10], [558.7, 794.5, 2]], "BEB_cross_section_Å²": {"10 eV": 0.536, "12 eV": 1.65, "15 eV": 3.24, "20 eV": 6.48, "30 eV": 11.3, "50 eV": 15.3, "70 eV": 16.0, "100 eV": 15.5, "200 eV": 12.2, "500 eV": 7.15, "1000 eV": 4.33}, "its_peak": {"eV": 72, "Å²": 16.0}, "BEB_rate_coefficient_for_Maxwellian_electrons_m³_per_s": {"kT = 2 eV": {"value": 7.6e-16, "with_the_methods'_highest_and_lowest_ionisation_energies": [7.3e-16, 8.3e-16]}, "kT = 3 eV": {"value": 4.9e-15, "with_the_methods'_highest_and_lowest_ionisation_energies": [4.7e-15, 5.1e-15]}, "kT = 5 eV": {"value": 2.6e-14, "with_the_methods'_highest_and_lowest_ionisation_energies": [2.6e-14, 2.7e-14]}, "kT = 10 eV": {"value": 1.2e-13, "with_the_methods'_highest_and_lowest_ionisation_energies": [1.2e-13, 1.2e-13]}}, "on_G₀W₀'s_levels": {"G₀W₀_levels_[binding_eV,kinetic_eV,electrons,make-up]": [[8.9, 27.6, 2, "68% C 2p"], [8.9, 31.4, 2, "82% C 2p"], [9.5, 35.7, 2, "32% C 2p, 30% Ge 4s"], [11.6, 52.4, 2, "84% O 2p"], [13.0, 40.6, 2, "39% O 2p, 39% C 2p"], [13.1, 38.3, 4, "73% C 2p"], [13.6, 36.1, 4, "66% C 2p, 24% H 1s"], [14.7, 40.0, 2, "37% O 2p, 34% C 2p"], [17.3, 28.8, 4, "43% C 2p, 20% H 1s"], [18.0, 35.9, 4, "45% C 2p, 22% C 2s"], [22.5, 41.5, 4, "55% C 2s, 30% C 2p"], [26.9, 37.9, 2, "63% C 2s, 24% C 2p"], [30.0, 70.6, 2, "72% O 2s"], [279.8, 435.4, 10, "99% C 1s", "DFT's"], [522.3, 793.9, 2, "100% O 1s", "DFT's"]], "BEB_cross_section_Å²": {"10 eV": 0.487, "12 eV": 1.55, "15 eV": 3.62, "20 eV": 7.44, "30 eV": 12.9, "50 eV": 17.2, "70 eV": 17.9, "100 eV": 17.3, "200 eV": 13.5, "500 eV": 7.88, "1000 eV": 4.76}, "its_peak": {"eV": 70, "Å²": 17.9}, "BEB_rate_coefficient_for_Maxwellian_electrons_m³_per_s": {"kT = 2 eV": 7.6e-16, "kT = 3 eV": 5.1e-15, "kT = 5 eV": 2.9e-14, "kT = 10 eV": 1.3e-13}, "agreement": "Its first level, at 8.85 eV, is 1% above ωB97M-V's vertical ionisation energy without its spin–orbit shift. Its peak is 12% above that on Hartree–Fock's levels, and its rate at kT = 3 eV is 6% above theirs."}, "in_ωB97M-V": {"dipole_moment_D": 1.22, "mean_polarisability_Å³": 13.9}, "atoms_in_ωB97X-D3(BJ)_Å": "Ge 0.000 0.000 0.000; C 0.785 1.784 -2.183; C -0.548 1.944 -1.762; C -0.556 2.121 -0.348; C 0.816 2.062 0.098; C 1.625 1.853 -1.056; H 1.108 1.573 -3.204; H -1.434 1.910 -2.397; H -1.415 2.366 0.278; H 1.160 2.256 1.114; H 2.710 1.735 -1.051; O -0.562 0.010 1.731; H -0.717 -0.875 2.081", "run_times": ["ωB97X-D3(BJ) relaxations of a neutral species, with its vibrations, and its single points in four functionals and with spin–orbit coupling, and its ions at that structure, its Hartree–Fock orbitals and its dipole in small fields, in PySCF (13 atoms): 483 s on 8 vCPUs (AMD EPYC).", "ωB97X-D3(BJ) single points of a neutral and its cation, with the neutral's Hartree–Fock orbitals and G0W0 levels, in PySCF (13 atoms): 61 s on 4 vCPUs (Intel Xeon)."]}